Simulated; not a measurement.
{"formula": "LaPdBi", "space_group": "F-43m", "property": "spin–orbit splittings at the band edges", "method": {"name": "r²SCAN with spin–orbit coupling", "program": "dft", "known_error": "In our tests on 11 semiconductors with no atom heavier than tellurium, r²SCAN's split-off energies were typically 5% under the measured ones (in Carrier and Wei, arXiv:cond-mat/0403409), while its gaps are usually too narrow, and its spin splittings have had only one test against measurement (Sakano et al., arXiv:1205.3005)."}, "notes": ["The bands, and so the gap, were made self-consistent with spin–orbit coupling, with no atom moved.", "Coordinates of k are in the reciprocal axes of the conventional cell.", "The remaining notes are on the crystal's structure and ground state.", "The ground state's two gaps alone don't show whether spin–orbit coupling has inverted the bands.", "Without spin–orbit coupling, the gap in r²SCAN+rVV10 of a compound of Pb, Bi or Po can be far wider than the real one, as it is in PbTe and Bi₂Te₃.", "With spin–orbit coupling a gap in r²SCAN+rVV10 is usually too narrow, unless the bands are inverted, so it needn't be nearer the real one than the gap without."], "caution": "Some of these results are doubtful; see the notes after them.", "values": {"r²SCAN_gap_without_the_coupling_eV": 0.38, "r²SCAN_gap_with_the_coupling_eV": 0.18, "valence_top_at": "Γ", "conduction_bottom_at": "near k = (0.77, 0.03, 0)", "valence_split_off_energy_eV": 0.87, "valence_spin_splitting_meV": 0, "conduction_spin_splitting_meV": 34}, "measured": ["Measured: band gap 0.05 eV (polycrystal, Arrhenius slope of high-temperature resistivity).", "Measured: band gap 0.05 eV (polycrystal, thermal activation of resistivity above room temperature)."], "structure": {"cell": {"a": 6.888}, "sites": [["La", "4a", 0, 0, 0], ["Pd", "4c", 0.25, 0.25, 0.25], ["Bi", "4b", 0.5, 0.5, 0.5]], "relaxed_in": "r²SCAN+rVV10", "starting_structure": "a calculated one from the Materials Project"}, "ground_state": {"method": "r²SCAN+rVV10", "program": "dft", "energy_above_hull_meV_per_atom": 0, "magnetic_order": "none"}, "notes_on_the_results": {"notes": ["In so narrow a gap the coupling may have inverted the bands, which this calculation doesn't check.", "Without the coupling, the valence edge at Γ is a threefold level. With it, the edge there is fourfold, counting spins, and a twofold level lies 875 meV lower, which is the split-off energy.", "Without the coupling, the conduction edge isn't a threefold level that lies clear of the other bands, so it gets no split-off energy.", "Spins at the valence edge: the band's two branches lie within 1 meV of each other. At Γ the level is fourfold, or nearly, so no one linear coefficient describes it. In the directions that were tried, a step of 0.004 Å⁻¹ parts the two levels nearest the gap as an α of up to 0.08 eV Å would, which doesn't count.", "Spins at the conduction edge: the band's two branches lie 34 meV apart. The edge is a valley away from the k-points at which time reversal makes them meet, so it has no linear coefficient. Of such points the band comes nearest to the edge at X, 20 meV higher, near which its branches part by 2αk, with α of 0.65 eV Å across [1 0 0] and next to nothing along it."]}, "run_times": {"this_property": ["r²SCAN single point, 2 runs (3 atoms): 5 s (5×5×5 k-mesh) and 5 s (8×8×8 k-mesh) on 4 vCPUs (AMD EPYC).", "r²SCAN single point with band energies, 2 runs (3 atoms, 7×7×7 k-mesh): 4 s (bands at 8 k-points) and 7 s (bands at 69 k-points) on 4 vCPUs (AMD EPYC).", "r²SCAN+SOC single point with band energies (3 atoms, 6×6×6 k-mesh, with a search for the band edges over many further k-points): 16 s on 4 vCPUs (AMD EPYC).", "Together these used 2.5 vCPU-minutes."]}}